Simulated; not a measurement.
{"formula": "Ba6La2Co4O15", "space_group": "Cc", "property": "Bader charges", "method": {"name": "r²SCAN+U (U = 2.3 eV on Co), with Bader's analysis of the density", "program": "our DFT code", "known_error": "In our tests on over 100 crystals, our DFT code's and VASP's mean charges of an element differed by 0.01 e in the median, and by about 0.3 e at most, in perchlorates, where our DFT code's match a calculation with all the electrons."}, "notes": ["Sites are numbered by element in the order of the structure's list, and are given only where an element's atoms differ by 0.05 e or more.", "A Bader charge is not an oxidation state: in a salt it's usually smaller, and in an alloy it also counts how the atoms share the space.", "Our own script averages the atoms' charges, and gives any maximum of the density on a bond between two like atoms of a non-metal or metalloid to those atoms.", "The remaining notes are on the crystal's structure and ground state.", "In our tests on oxides, the gap in r²SCAN with a U missed measured ones by 0.5 eV on average, and was about as often too wide as too narrow.", "r²SCAN+U can choose the wrong magnetic order, or give one to a crystal that really has none."], "caution": "The crystal's structure or ground state is in some doubt; see the notes after the results.", "values": {"mean_charges_e": {"Ba": 1.56, "La": 2.12, "Co": 1.54, "O": -1.32}, "charges_of_unlike_sites_e": {"Co1": 1.64, "Co2": 1.5, "Co3": 1.51, "Co4": 1.52, "O1": -1.32, "O2": -1.35, "O3": -1.3, "O4": -1.3, "O5": -1.31, "O6": -1.29, "O7": -1.33, "O8": -1.3, "O9": -1.34, "O10": -1.32, "O11": -1.33, "O12": -1.28, "O13": -1.32, "O14": -1.35, "O15": -1.3}, "mean_basin_volumes_Å3": {"Ba": 23.4, "La": 17.5, "Co": 9.5, "O": 14.5}}, "structure": {"cell": {"a": 11.901, "b": 20.542, "c": 7.059, "beta": 90.99}, "sites": [["Ba", "4a", 0, 0.0014, 0], ["Ba", "4a", 0.005, 0.3329, 0.017], ["Ba", "4a", -0.0055, 0.1777, 0.3365], ["Ba", "4a", 0.2145, 0.2598, 0.6744], ["Ba", "4a", 0.2414, 0.4058, 0.3364], ["Ba", "4a", 0.2711, 0.0851, 0.8284], ["La", "4a", 0.0043, 0.4776, 0.6669], ["La", "4a", 0.2862, 0.2367, 0.1761], ["Co", "4a", 0.0025, 0.3344, 0.4808], ["Co", "4a", 0.0038, 0.1743, 0.8383], ["Co", "4a", 0.2376, 0.4116, 0.8421], ["Co", "4a", 0.2649, 0.084, 0.3301], ["O", "4a", 0.1213, 0.3784, 0.6651], ["O", "4a", 0.1233, 0.2929, 0.3259], ["O", "4a", 0.1274, 0.1867, 0.9884], ["O", "4a", 0.1495, 0.4679, 0.9726], ["O", "4a", 0.1588, 0.0293, 0.2382], ["O", "4a", 0.2255, 0.1565, 0.455], ["O", "4a", 0.2625, 0.3347, 0.991], ["O", "4a", 0.3671, 0.4358, 0.7335], ["O", "4a", 0.3759, 0.033, 0.4635], ["O", "4a", 0.3749, 0.1206, 0.16], ["O", "4a", 0.3732, 0.2956, 0.4607], ["O", "4a", 0.3843, 0.2037, 0.8489], ["O", "4a", 0.4936, 0.2506, 0.1663], ["O", "4a", 0.5061, 0.0825, 0.8326], ["O", "4a", 0.4784, 0.4037, 0.2292]], "relaxed_in": "r²SCAN+U (U = 2.3 eV on Co)", "starting_structure": "a calculated one from the Materials Project"}, "ground_state": {"method": "r²SCAN+U", "program": "our DFT code", "energy_above_hull_meV_per_atom": 0, "magnetic_order": "ferrimagnetic", "kind_of_order_is_decided_in_this_method": false}, "notes_on_the_results": {"notes": ["The remaining notes are on the crystal's structure and ground state.", "The magnetic order is undecided, since the lowest states are too close to rank with confidence."]}, "run_times": {"this_property": ["Our DFT code, r²SCAN+U single point with Bader charges (54 atoms, 48 k-points, spin-polarised): 11 min on 16 vCPUs (Intel Xeon)."]}}